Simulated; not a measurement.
{"series": "WCl5*, on the clean faces of conductors", "what_changes": "the face", "about": "These values are gathered from the members' own records, and the series may have further members that aren't given here. A pair of members is compared in the methods that have both. The methods disagree on it if two put it in opposite orders, each by more than any stated margin, and it's otherwise too close to tell if one is within that margin. Signs are counted likewise. A percentage is null where the mean size is within the margin. Agreement between methods doesn't show that they're right.", "quantities": [{"quantity": "the energy of WCl5(g) → WCl5*, in eV", "methods_and_checks": ["Plane-wave PAW DFT. rev-vdW-DF2 made the structures and vibrations, from starts that learned potentials proposed, and r²SCAN+rVV10, optB88-vdW and RPBE are single points on those structures. optB88-vdW is close kin to rev-vdW-DF2, so their agreement shows little, and RPBE has no dispersion, so it binds large fragments too weakly. A star marks what is adsorbed. Each fragment is alone in its cell on a clean face, where a film that grows is crowded and rough. Energies are electronic, with no zero-point energy unless they say so. Against 9 binding energies of H, O and small molecules on Ru, Rh and Ir, derived from measurements, the mean absolute error was 0.33 eV (29% of the mean size) in rev-vdW-DF2, 0.49 (43%) in r²SCAN+rVV10, 0.33 (29%) in optB88-vdW and 0.29 (25%) in RPBE. In rev-vdW-DF2, all of them were too strong. RPBE's error is mostly that of NH₃ and two alkanes, which it binds too weakly or not at all. In rev-vdW-DF2, 7 differences between them of over 0.2 eV (0.61 on average) were 25% off, and 100% had the right sign. So rev-vdW-DF2 missed our pass mark (0.2 eV and 25%, with differences under 50% off and 85% right in sign). Trends between faces are barely tested. No measured case had a halogen, a precursor or a large ligand, or was on Mo or a compound. In all 26 whole reactions that were checked against tabulated enthalpies (of metal halides, carbonyls and RuO₄), all four methods put the way from the gaseous precursor to the film too far uphill, by a mean 1.6 to 1.9 eV a molecule (47% to 57% of the mean size). Their spread doesn't show this error, and how it's shared among the steps is unknown."], "members": [{"member": "W(110)", "note": "In DFT 4 of its 6 starts didn't stay whole, and the lowest of those became WCl3* + 2 Cl*, so this minimum may be a high and short-lived one, whose energy is no guide to how strongly the face binds it.", "rev-vdW-DF2": -5.7, "r²SCAN+rVV10": -6.14, "optB88-vdW": -5.54, "RPBE": -3.6}, {"member": "tetragonal WSi₂(112)", "rev-vdW-DF2": -2.9, "r²SCAN+rVV10": -3.2, "optB88-vdW": -2.88, "RPBE": -1.32}], "agreement": {"margin": 0.05, "all methods but RPBE": {"on_each_member's_sign": {"agree": 2, "disagree": 0}, "on_each_pair's_order": {"agree": 1, "disagree": 0}}, "all methods": {"on_each_member's_sign": {"agree": 2, "disagree": 0}, "on_each_pair's_order": {"agree": 1, "disagree": 0}}, "r²SCAN+rVV10 against rev-vdW-DF2": {"on_each_member's_sign": {"agree": 2, "disagree": 0}, "on_each_pair's_order": {"agree": 1, "disagree": 0}, "mean_difference": -0.37, "mean_absolute_difference_as_percent_of_the_mean_size": 8.6, "mean_absolute_difference_in_changes_between_members_as_percent_of_their_mean_size": 5.0}, "optB88-vdW against rev-vdW-DF2": {"on_each_member's_sign": {"agree": 2, "disagree": 0}, "on_each_pair's_order": {"agree": 1, "disagree": 0}, "mean_difference": 0.09, "mean_absolute_difference_as_percent_of_the_mean_size": 2.1, "mean_absolute_difference_in_changes_between_members_as_percent_of_their_mean_size": 5.0}, "RPBE against rev-vdW-DF2": {"on_each_member's_sign": {"agree": 2, "disagree": 0}, "on_each_pair's_order": {"agree": 1, "disagree": 0}, "mean_difference": 1.84, "mean_absolute_difference_as_percent_of_the_mean_size": 42.8, "mean_absolute_difference_in_changes_between_members_as_percent_of_their_mean_size": 18.6}}}]}